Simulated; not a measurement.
{"formula": "CuCrS2", "space_group": "R3m", "property": "magnetic ordering temperature, exchange couplings and magnons", "method": {"name": "r²SCAN fit to collinear orders' energies, with a classical Monte Carlo", "program": "The DFT code and UppASD 6.0.2", "known_error": "On insulators in our tests, it came within a quarter of the measured ordering temperature for 8 of 17, and was mostly too high."}, "notes": ["The couplings are from the energies of collinear orders, with the relaxed crystal held. 16 runs were made, in cells of up to 16 atoms. The k-meshes have 64 to 140 points.", "The magnons are from linear spin-wave theory without anisotropy.", "The Curie–Weiss temperature is much rougher than an ordering temperature, and can have the wrong sign where couplings compete.", "A coupling's neighbours are the number of such pairs that an atom of its first site has, on average.", "With the same couplings, quantum spins S would have mean-field and Curie–Weiss temperatures (S + 1)/S times as large as these classical ones.", "For Cr, Mn, Fe and Ni, r²SCAN's couplings are about 1.2 to 2.2 times too strong (judging by Alaei et al., arXiv:2504.15764). Classical spins order too low, which partly hides that in the temperature.", "The remaining notes are on the crystal's structure and ground state.", "r²SCAN can choose the wrong magnetic order, or give one to a crystal that really has none."], "caution": "Some of these results are doubtful; see the notes after them.", "structure": {"cell": {"a": 3.513, "c": 18.343}, "sites": [["Cu", "3a", 0, 0, 0], ["Cr", "3a", 0, 0, 0.1466], ["S", "3a", 0, 0, 0.4007], ["S", "3a", 0, 0, 0.8807]], "relaxed_in": "r²SCAN", "starting_structure": "a measured one from the Crystallography Open Database"}, "values": {"neel_temperature_K": 56, "mean_field_temperature_K": 109, "curie_weiss_temperature_K": 85, "model_keeps_the_order": true, "magnon_bandwidth_meV": 32, "fastest_magnon_speed_km_per_s": 1.9, "slowest_magnon_speed_km_per_s": 0.86, "mean_spins_with_what_they_induce_μB": {"Cr": 3.0}, "chief_couplings": [{"pair": "Cr–Cr", "distance_Å": 3.51, "neighbours": 6, "spins": "parallel", "J_meV": 5.61}, {"pair": "Cr–Cr", "distance_Å": 7.03, "neighbours": 6, "spins": "parallel", "J_meV": -1.41}, {"pair": "Cr–Cr", "distance_Å": 7.34, "neighbours": 6, "spins": "opposed", "J_meV": -0.51}]}, "measured": ["The measured magnetic order of its Cr atoms is antiferromagnetic, in an incommensurate helix, at 10 K, by neutron diffraction, on a powder (Rasch et al., arXiv:0907.4850, 2009).", "The measured Néel temperature of its Cr atoms is 37.5 K, by magnetic susceptibility, on a powder (Rasch et al., arXiv:0907.4850, 2009).", "The measured Weiss temperature is −118.5 K, from the magnetic susceptibility, on a powder (Rasch et al., arXiv:0907.4850, 2009).", "A real order can be non-collinear, or repeat over a longer distance than any of the few arrangements that are calculated.", "A measured Weiss temperature is the intercept of a fit, and depends on the range that is fitted and on the crystal field as well as on the exchange.", "Measured: Curie-Weiss temperature -118.5 K (for Cr, from the magnetic susceptibility, on a powder).", "Measured: Néel temperature 39 K."], "ground_state": {"method": "r²SCAN", "program": "dft", "energy_above_hull_meV_per_atom": 10, "magnetic_order": "antiferromagnetic"}, "notes_on_the_results": {"notes": ["They are fitted to E = −Σ J e·e over pairs of unit vectors, so a positive J favours parallel spins. There are 5 couplings, out to 7.3 Å, which take in those of longer bonds. Of the couplings, 2 are too small to tell from none, and taken as none. The fit misses the energies by 0.91 meV per spin, where those energies span 26 meV per spin. So large a misfit could hide weak couplings that matter, so the results are rough.", "All of one atom's couplings add up to: Cr +28.2 meV. In such a sum each counts as positive where it favours this order. In the model, parallel spins lie 3.1 meV per spin above this order, with the structure held.", "In the model this order is stable against every small turn, so no spiral, canting or other order lies lower.", "The remaining notes are on the crystal's structure and ground state.", "Learned potentials relaxed some other structures of this formula and put them higher, and DFT didn't calculate them, so one may still be lower.", "Without a U, the gap in r²SCAN of a compound with moments on an open d shell can be several times too narrow."]}, "run_times": {"this_property": ["r²SCAN single point, 8 runs (spin-polarised): from 16 s (8 atoms, 128 k-points) to 52 s (16 atoms, 64 k-points) on 4 vCPUs (AMD EPYC), summing to 3.9 min.", "r²SCAN single point, 8 runs (16 atoms, spin-polarised): from 11 s (72 k-points) to 42 s (80 k-points) on 16 vCPUs (AMD EPYC), summing to 2.7 min.", "UppASD, classical Heisenberg Monte Carlo temperature scan with the model's ground state and spin waves (2 spins and 18 couplings per cell, supercells of some thousands of spins): 19 s on 16 vCPUs (AMD EPYC).", "Together these used 64 vCPU-minutes."]}}